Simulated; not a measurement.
{"formula": "Sr2Ni12Ge7", "space_group": "P-6", "property": "Bader charges", "method": {"name": "r²SCAN, with Bader's analysis of the density", "program": "our DFT code", "known_error": "In our tests on over 100 crystals, our DFT code's and VASP's mean charges of an element differed by 0.01 e in the median, and by about 0.3 e at most, in perchlorates, where our DFT code's match a calculation with all the electrons."}, "notes": ["Sites are numbered by element in the order of the structure's list, and are given only where an element's atoms differ by 0.05 e or more.", "A Bader charge is not an oxidation state: in a salt it's usually smaller, and in an alloy it also counts how the atoms share the space.", "Our own script averages the atoms' charges, and gives any maximum of the density on a bond between two like atoms of a non-metal or metalloid to those atoms.", "Electrons between the atoms, as in an electride, count as an atom's unless the density has a maximum there."], "structure": {"cell": {"a": 9.408, "c": 3.839}, "sites": [["Sr", "1a", 0, 0, 0], ["Sr", "1d", "1/3", "2/3", 0.5], ["Ni", "3j", 0.1201, 0.3807, 0], ["Ni", "3j", 0.3874, 0.1942, 0], ["Ni", "3k", 0.0301, 0.7463, 0.5], ["Ni", "3k", 0.5653, 0.1386, 0.5], ["Ge", "1e", "2/3", "1/3", 0], ["Ge", "3j", 0.0479, 0.5973, 0], ["Ge", "3k", 0.2711, 0.0268, 0.5]], "relaxed_in": "r²SCAN", "starting_structure": "a calculated one from the Alexandria database"}, "values": {"mean_charges_e": {"Sr": 1.32, "Ni": -0.15, "Ge": -0.12}, "charges_of_unlike_sites_e": {"Ni1": -0.26, "Ni2": -0.16, "Ni3": -0.19, "Ni4": 0.02, "Ge1": 0.07, "Ge2": -0.16, "Ge3": -0.16}, "mean_basin_volumes_Å3": {"Sr": 16.2, "Ni": 12.7, "Ge": 15.6}}, "ground_state": {"method": "r²SCAN", "program": "our DFT code", "energy_above_hull_meV_per_atom": 69, "magnetic_order": "none"}, "run_times": {"this_property": ["Our DFT code, r²SCAN single point with Bader charges (21 atoms, 351 k-points): 62 s on 16 vCPUs (Intel Xeon)."]}}